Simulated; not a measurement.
{"material": "amorphous Fe₈₀P₂₀", "nominal_atomic_percent": {"Fe": 80.0, "P": 20.0}, "how_its_cells_were_made": "The learned potential PET-OMat-S 1.0 cooled 4 melts of about 100 atoms (starting temperature 1500 to 1600 K) at 16 to 17 K/ps, with its pressure corrected to DFT's, to 45% of their starting temperature, and then to 300 K in a few ps. VASP, in r²SCAN at one k-point, with collinear spin from a ferromagnetic start, then relaxed each glass's atoms and volume at 0 K. So fast a quench leaves more disorder than a real glass has, and the composition may really crystallise or unmix.", "cell": "Number 2 of 4. One cell's values scatter about the glass's.", "atoms_in_the_cell": {"Fe": 80, "P": 20}, "structure": {"method": "A learned potential's quench, relaxed in r²SCAN by VASP.", "cubic_cell_side_angstrom": 10.581, "positions_angstrom": {"Fe": [[10.39, 9.05, 4.42], [6.79, 9.84, 2.33], [4.05, 2.02, 6.26], [9.05, 4.51, 8.84], [0.86, 2.85, 3.49], [6.91, 5.46, 3.83], [8.8, 0.2, 0.62], [8.83, 6.69, 7.58], [0.5, 4.79, 5.55], [2.76, 4.24, 4.58], [4.48, 9.83, 3.38], [6.94, 3.72, 2.13], [7.09, 8.71, 7.66], [3.96, 7.23, 10.28], [9.29, 2.3, 2.14], [4.79, 0.63, 10.11], [6.4, 2.66, 6.7], [2.1, 9.61, 3.94], [9.38, 2.44, 10.18], [8.9, 8.94, 9.1], [2.63, 9.49, 10.13], [0.19, 8.86, 0.31], [1.64, 10.34, 6.27], [5.72, 0.26, 7.22], [2.94, 3.09, 2.21], [7.07, 4.45, 10.35], [3.06, 8.07, 5.98], [6.69, 5.06, 7.95], [3.07, 1.4, 4.01], [4.48, 6.12, 4.98], [7.04, 6.89, 9.55], [0.82, 0.69, 10.36], [5.06, 2.74, 8.84], [10.43, 6.99, 2.21], [1.02, 3.8, 9.65], [8.57, 4.59, 6.13], [9.48, 6.35, 10.3], [3.08, 4.83, 0.44], [0.54, 5.63, 7.99], [1.64, 2.39, 5.95], [8.91, 2.15, 7.54], [0.86, 9.7, 8.42], [6.94, 6.91, 5.8], [0.62, 4.56, 1.33], [7.5, 2.94, 4.39], [1.5, 6.61, 10.5], [8.13, 8.03, 3.56], [3.99, 10.28, 5.71], [2.08, 8.38, 1.79], [0.55, 7.86, 6.52], [2.41, 7.71, 8.31], [7.44, 0.57, 8.81], [8.4, 8.26, 0.81], [0.89, 1.67, 8.1], [2.86, 2.09, 10.27], [2.71, 0.44, 1.6], [4.77, 6.65, 7.66], [4.49, 9.34, 1.04], [6.89, 1.83, 0.34], [5.8, 7.6, 3.38], [5.43, 5.83, 1.18], [9.22, 4.45, 3.38], [0.41, 0.38, 2.42], [6.6, 9.55, 10.21], [6.89, 9.54, 5.12], [1.5, 7.08, 4.39], [4.9, 3.3, 0.66], [4.71, 9.0, 8.68], [2.65, 6.05, 2.38], [8.68, 0.34, 3.83], [9.52, 6.45, 4.71], [4.93, 1.28, 2.09], [7.83, 6.16, 1.75], [9.69, 10.44, 6.45], [2.88, 5.19, 8.69], [9.74, 2.52, 5.23], [4.23, 4.33, 6.81], [5.83, 1.03, 4.53], [4.99, 3.3, 4.37], [3.14, 0.42, 8.18]], "P": [[1.0, 2.34, 1.2], [7.34, 2.89, 8.81], [4.51, 4.66, 2.71], [6.22, 4.7, 5.77], [6.23, 7.85, 1.12], [10.54, 3.54, 7.32], [5.03, 5.23, 9.57], [5.27, 8.47, 6.32], [9.01, 4.38, 0.95], [0.12, 7.61, 8.86], [0.83, 5.16, 3.41], [9.68, 0.5, 8.82], [2.42, 5.9, 6.49], [7.18, 1.47, 2.57], [7.81, 1.1, 5.91], [2.83, 2.89, 8.09], [0.53, 0.78, 4.58], [8.79, 8.31, 5.94], [3.52, 7.8, 3.6], [9.59, 9.27, 2.32]]}}, "density": {"method": "The volume that VASP's r²SCAN gave after the learned potential's quench.", "known_error": "Against 31 measured amorphous metals it was 3% high on average, and its root-mean-square error in a change was 9%.", "g_per_cm3": 7.13}}